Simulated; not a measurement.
{"formula": "AgBiS2", "space_group": "R-3m", "property": "electronic permittivity and Born charges", "method": {"name": "HSE06 perturbation theory, with the ions held, on the structure from r²SCAN", "program": "dft", "known_error": "In our tests of HSE06 on 19 crystals without moments, the electronic permittivity was typically 2% from the measured one, and at worst 35% too low."}, "notes": ["The indices and the reflectance, at normal incidence, hold well below the gap and above the vibrations, and the polarisability is by Clausius and Mossotti's relation. A single permittivity is a mean over directions, and the single index and the reflectance follow from the mean electronic permittivity. The principal indices are listed lowest first, and the birefringence is their spread.", "Tensors have x along a and y in the plane of a and b, and a Born tensor is that of the atom at its site's listed position, with a row for each direction of the field.", "The structure's stability wasn't tested in HSE06.", "The remaining notes are on the crystal's structure and ground state.", "A measured crystal that otherwise matches it is reported with a distortion to a lower symmetry, which the calculated one lacks.", "A real form can lie above another if it is made at high pressure or temperature. DFT can also misrank two forms, as r²SCAN puts rutile above anatase, and hcp Co above bcc.", "r²SCAN puts Cu's and Ag's filled d levels too high, so such a compound's gap is typically 0.6 to 1.1 eV too narrow, and can close.", "With spin–orbit coupling a gap in r²SCAN is usually too narrow, so it needn't be nearer the real one than the gap without."], "caution": "Some of these results are doubtful; see the notes after them.", "values": {"electronic_permittivity": 13.1, "refractive_index": 3.62, "principal_refractive_indices": [3.301, 3.772, 3.772], "birefringence": 0.471, "reflectance_below_the_gap": 0.322, "electronic_polarisability_Å3_per_formula_unit": 17.0, "electronic_permittivity_tensor": [[14.2, 0, 0], [0, 14.2, 0], [0, 0, 10.9]], "born_charges_e": [{"site": "Ag", "mean": 1.97, "tensor": [[1.81, 0, 0], [0, 1.81, 0], [0, 0, 2.3]]}, {"site": "Bi", "mean": 5.45, "tensor": [[6.61, 0, 0], [0, 6.61, 0], [0, 0, 3.13]]}, {"site": "S", "mean": -3.71, "tensor": [[-4.21, 0, 0], [0, -4.21, 0], [0, 0, -2.71]]}]}, "structure": {"cell": {"a": 4.027, "c": 19.014}, "sites": [["Ag", "3a", 0, 0, 0], ["Bi", "3b", 0, 0, 0.5], ["S", "6c", 0, 0, 0.2524]], "relaxed_in": "r²SCAN", "starting_structure": "a measured one from the Crystallography Open Database"}, "ground_state": {"method": "r²SCAN", "program": "dft", "energy_above_hull_meV_per_atom": 10, "magnetic_order": "none"}, "notes_on_the_results": {"notes": ["Where the gap without exact exchange is narrow or closed, as it is here, HSE06's electronic permittivity can be far off. In our test on PbS, as HSE06 relaxed it, it was 24% too low.", "Spin–orbit coupling more than halves the gap in r²SCAN, so these values, which leave it out, may be far off.", "The remaining notes are on the crystal's structure and ground state.", "The crystal's relaxation began in space group P-3m1 with 12 atoms in the primitive cell, and ended within 0.03 Å of the higher symmetry of space group R-3m.", "The crystal lies 10 meV per atom above another structure of this formula, one from our own calculations in space group P3_121."]}, "run_times": {"this_property": ["HSE06 single point (4 atoms, 49 k-points): 6 s on 16 vCPUs (AMD EPYC).", "HSE06 DFPT permittivity and Born charges with their ground state (4 atoms, 49 k-points, 1,176-point non-uniform k-mesh for the field's response in a reduced basis, 3×3×3 k-mesh for the exact exchange in that response): 4.3 min on 32 vCPUs (AMD EPYC).", "Together these used 2.3 vCPU-hours."]}}